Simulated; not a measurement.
{"subject": "A step of wet etching: the Ga–As bond of GaCl₂(H₂O)–AsH₂, attacked in water by H₃PO₄, with 3 further water molecules", "context": "The cluster is a free molecule that stands for one site of GaAs, with no lattice to hold it. A metal starts with at most four neighbours here, fewer than it has in many solids, and so may react far more easily than its film. Its levels include its uptake of water, which is taken to be fast, so they aren't like for like with a nonmetal's. It can take up only the case's own few waters, which it shares with any second metal, so it may still have too few. The etchant is met in hot phosphoric acid. Clusters and etchants are crossed systematically, so this needn't be a workable etch, and one step's rate isn't a film's etch rate.", "cluster_smiles": "[OH2]->[Ga:1]([Cl])([Cl])[AsH2:2]", "etchant_smiles": "[OH:3]P(O)(O)=O", "numbered_atoms": "1 is the centre, 2 leaves it, and 3 or an atom like it attacks. Protons on N, O, S and halogens are free to move, so the names are of the starting forms.", "total_charge": 0, "method": {"search": "A learned potential (OrbMol-v2), with a correction for the solvent that we fitted to DFT, searched at random for the complexes, intermediates and saddles, with protons passing directly or by way of the other molecules. It kept only paths on which the named etchant breaks the named bond, though a water may bind the centre too, and which leave the cluster's other bonds whole. So an attack by another of the molecules, on another bond or on a capping group may be faster. Most of that search ran on a quicker network that we taught to copy the potential, which then refined the lowest. A second search tried more of the waters on each metal, and other ways of sharing them and their protons, at the minima and saddles of the likelier paths, and a third did so again at those that then seemed to decide the barrier. DFT converged those that seemed clearly lower, and ωB97M-V chose among them. B3LYP-D4 binds each of a metal's ligands about 10 kJ/mol more weakly than ωB97M-V. That, and its liking for H₃O⁺, were then allowed for in choosing those forms, the paths and the side wells. All structures are closed shells, so no path by way of radicals, or of the solid's own electrons and holes, was searched.", "structures_and_vibrations": "B3LYP-D4 in PySCF, in a C-PCM continuum of water with SMD's radii (but at least 2 Å for metals), then converged the lowest candidates, followed each saddle downhill to both its ends by relaxations in short steps, and gave the vibrations, by differences of its forces. Its basis is def2-SVP on H to F, and def2-TZVP on heavier atoms without the main groups' f functions, with diffuse functions on N, chalcogens and halogens. Every structure, vibration and energy here is from DFT or beyond. ", "energies": "Final energies are single points by PySCF, in the def2-TZVPD basis with density fitting, in SMD's continuum of water at 25 °C, with SMD18's radii for Br and I and at least 2 Å for each metal. Elements past Kr have def2's scalar-relativistic core potentials, and there is no other relativity, no spin–orbit coupling and no counterpoise correction. The second continuum is C-PCM, with 1.2 times the van der Waals radii (1.32 Å for H, and at least 2.4 Å for metals) and no surface tensions. The values in a vacuum are on the same structures. There most ions with two or more negative charges don't bind their last electrons, which only the basis holds in. CCSD(T) is a composite estimate of its basis limit in a vacuum, with ωB97M-V's solvation energy added: Hartree–Fock in quadruple zeta, MP2's correlation extrapolated from triple and quadruple zeta (both by PySCF), and Psi4's DLPNO-CCSD(T) less its local MP2 in triple zeta, with its normal cut-offs, but for a tight one on pairs and looser ones on triples. The bases are jun-cc-pV(n+d)Z for H, B to F and Al to Cl, cc-pwCVnZ for the d block, and aug-cc-pwCVnZ less its highest diffuse shell for the heavier p block, with core potentials from Cu on. The d block's outer cores and the heavier p block's d shells are correlated, and other cores are frozen. On 14 small reactions of ours, the local approximation was 0.014 eV (0.6% of their mean size) from canonical CCSD(T) on average, and at most 0.04 eV (3%), and bound every complex a little too weakly.", "charges_and_bond_orders": "Charges, Wiberg's bond orders (both in intrinsic atomic orbitals) and frontier levels are ωB97M-V's in SMD. Atoms are numbered by their lines in that point's own structure, and angles are in degrees.", "free_energies": "A free energy adds to each method's energy the zero-point and thermal terms of a rigid rotor and harmonic oscillator, with Grimme's free-rotor entropy for soft modes, at 1 mol/L. Each state is the lowest arrangement that was found for it, with no symmetry number or entropy of conformers, so values are for one bond. Changes of conformer and of hydrogen bonds, the moves of protons away from an intermediate's centre or within the reactants' and products' complexes, and a metal's uptake of water are all taken to be fast.", "barriers_and_rates": "The barrier is the largest rise in free energy along the path, from the separate reactants, their complex, or any intermediate that is reached before that rise's top. B3LYP-D4, with estimated thermal terms, judges which minima off the path are so reached. But where such a minimum seemed deep enough to raise the barrier, and its way in lay within about 30 kJ/mol of that top, ωB97M-V at 25 °C settles it for all methods. Every method's barrier is along the path that is lowest by ωB97M-V, which needn't be its own lowest. Rates are Eyring's, with no tunnelling or recrossing. The continuum is that of pure water at 25 °C at every temperature, which is a rough stand-in for a hot or concentrated bath, and its own entropy is counted in the energy. Bringing molecules together costs a gas's entropy here, so a barrier from the separate reactants probably grows too fast with temperature, by roughly 15 kJ/mol in 100 K, and these rates give no reliable activation energy."}, "known_errors": "These calculations missed their check against measurements, in every method. On 31 measured rates of molecules in water, ωB97M-V's barriers are 13 kJ/mol (17%) off on average, which is over a hundredfold in rate. It orders 49 of 53 clearly different pairs of molecules' rates rightly, but its differences are about as far off as the measured ones are large. Against 19 etch rates of Si, Ge and their compounds, each taken as one site's barrier, it's 27 kJ/mol (30%) off, and orders only 16 of 21 clear pairs rightly, so it doesn't predict selectivities. Its 22 activation energies are 30 kJ/mol (51%) too low on average. No molecule tested an oxidation, fluoride's attack on Si, or any bond of Si or Ge but Si–O, and nothing tested HfO₂, ZrO₂, a low-k film or any III–V compound but AlN. For metals, ωB97M-V's barriers are 15 kJ/mol (29%) too low on average for eight exchanges on dissolved Al and Ga. Against nine etch rates of metals' oxides they are 44 (54%) too low, and order only 8 of 14 clear pairs rightly. In our own tests, three new searches in place of the one, with an earlier and less thorough way of following them up, moved 102 barriers by 4 kJ/mol (6%) on average, 13 of them by over 10, and by at most 26. Converging and vibrating the structures again in a triple-zeta basis on every atom moved 21 smaller cases' barriers by 1.2 kJ/mol (1.4%) on average, and by at most 4. The forces leave out the grid's response. Adding it, on a finer grid, moved 34 structures' free energies by 0.3 kJ/mol on average (0.4% of a typical barrier), and by at most 3.", "separate_reactants": {"about": "The zero of every level is the cluster alone at 1 mol/L, and the etchant together with its waters at 1 mol/L, each in the continuum. Its metal has taken up no more water there, so the other levels include any that it then binds.", "cluster": {"centre": "Ga2", "centre's_charge": 0.76, "centre's_neighbours": [{"atoms": "Ga2–As5", "group": "AsH₂, which leaves", "length_ang": 2.421, "bond_order": 0.99, "charge": -0.07}, {"atoms": "Ga2–O1", "group": "OH₂", "length_ang": 2.053, "bond_order": 0.36, "charge": -0.67, "hydrogen_bonds_accepted": 0, "angle_from_the_leaving_atom": 109}, {"atoms": "Ga2–Cl3", "group": "Cl", "length_ang": 2.235, "bond_order": 0.81, "charge": -0.44, "hydrogen_bonds_accepted": 0, "angle_from_the_leaving_atom": 119}, {"atoms": "Ga2–Cl4", "group": "Cl", "length_ang": 2.241, "bond_order": 0.8, "charge": -0.45, "hydrogen_bonds_accepted": 0, "angle_from_the_leaving_atom": 119}], "highest_filled_eV": -9.093, "lowest_empty_eV": 0.438}, "etchant_with_its_waters": {"molecules": "H₃PO₄ + 3 H₂O", "highest_filled_eV": -11.023, "imaginary_modes_counted_as_real_per_cm": ["14i"]}}, "mechanism": "binding first: the metal takes a new group, beside its waters or in place of one, and the bond breaks afterwards", "lowest_path_found": [{"point": "the reactants' complex", "molecules": "AsGaH₄OCl₂ + H₃PO₄ + 3 H₂O", "free_energy_at_25_C_kJ_per_mol": {"ωB97M-V": 12.5, "PBE0-D3(BJ)": 0.8, "r²SCAN-D4": 2.8, "LC-ωPBE-D3(BJ)": 7.5, "ωB97M-V in C-PCM": 6.7}, "energy_without_thermal_terms_by_ωB97M-V_kJ_per_mol": -56.1, "centre": "Ga2", "centre's_charge": 0.76, "centre's_neighbours": [{"atoms": "Ga2–As5", "group": "AsH₂, which leaves", "length_ang": 2.424, "bond_order": 0.96, "charge": -0.07}, {"atoms": "Ga2–O1", "group": "OH₂", "length_ang": 1.96, "bond_order": 0.45, "charge": -0.71, "hydrogen_bonds_accepted": 0, "angle_from_the_leaving_atom": 109}, {"atoms": "Ga2–Cl3", "group": "Cl", "length_ang": 2.269, "bond_order": 0.74, "charge": -0.44, "hydrogen_bonds_accepted": 1, "angle_from_the_leaving_atom": 117}, {"atoms": "Ga2–Cl4", "group": "Cl", "length_ang": 2.243, "bond_order": 0.8, "charge": -0.45, "hydrogen_bonds_accepted": 0, "angle_from_the_leaving_atom": 120}]}, {"point": "saddle 1", "what": "Between the two ends of its descents, Ga2–O10 forms.", "unstable_mode_per_cm": "87i", "that_mode_mostly_changes": ["Ga2–O10"], "free_energy_at_25_C_kJ_per_mol": {"ωB97M-V": 37.8, "PBE0-D3(BJ)": 39.2, "r²SCAN-D4": 35.4, "LC-ωPBE-D3(BJ)": 40.9, "ωB97M-V in C-PCM": 28.9}, "energy_without_thermal_terms_by_ωB97M-V_kJ_per_mol": -29.4, "centre": "Ga2", "centre's_charge": 0.73, "centre's_neighbours": [{"atoms": "Ga2–As5", "group": "AsH₂, which leaves", "length_ang": 2.429, "bond_order": 0.97, "charge": -0.09}, {"atoms": "Ga2–O1", "group": "OH₂", "length_ang": 2.05, "bond_order": 0.36, "charge": -0.66, "hydrogen_bonds_accepted": 1, "angle_from_the_leaving_atom": 119}, {"atoms": "Ga2–Cl3", "group": "Cl", "length_ang": 2.27, "bond_order": 0.75, "charge": -0.43, "hydrogen_bonds_accepted": 1, "angle_from_the_leaving_atom": 125}, {"atoms": "Ga2–Cl4", "group": "Cl", "length_ang": 2.336, "bond_order": 0.68, "charge": -0.52, "hydrogen_bonds_accepted": 0, "angle_from_the_leaving_atom": 105}, {"atoms": "Ga2–O10", "group": "O(P)", "length_ang": 2.394, "bond_order": 0.22, "charge": -1.0, "hydrogen_bonds_accepted": 0, "angle_from_the_leaving_atom": 94}]}, {"point": "intermediate 1", "what": "an intermediate with the bond whole, and a new group other than water on the metal", "molecules": "AsGaH₅PO₄Cl₂ + 4 H₂O", "free_energy_at_25_C_kJ_per_mol": {"ωB97M-V": -14.6, "PBE0-D3(BJ)": -27.1, "r²SCAN-D4": -25.4, "LC-ωPBE-D3(BJ)": -21.3, "ωB97M-V in C-PCM": -21.7}, "energy_without_thermal_terms_by_ωB97M-V_kJ_per_mol": -77.3, "centre": "Ga2", "centre's_charge": 0.73, "centre's_neighbours": [{"atoms": "Ga2–As5", "group": "AsH₂, which leaves", "length_ang": 2.423, "bond_order": 0.97, "charge": -0.09}, {"atoms": "Ga2–Cl3", "group": "Cl", "length_ang": 2.271, "bond_order": 0.74, "charge": -0.44, "hydrogen_bonds_accepted": 1, "angle_from_the_leaving_atom": 119}, {"atoms": "Ga2–Cl4", "group": "Cl", "length_ang": 2.265, "bond_order": 0.76, "charge": -0.43, "hydrogen_bonds_accepted": 1, "angle_from_the_leaving_atom": 116}, {"atoms": "Ga2–O10", "group": "O(P)", "length_ang": 1.928, "bond_order": 0.49, "charge": -0.95, "hydrogen_bonds_accepted": 0, "angle_from_the_leaving_atom": 114}]}, {"point": "saddle 2", "what": "Between the two ends of its descents, H23 moves from O6 to O12 and H24 moves from O12 to As5.", "unstable_mode_per_cm": "977i", "that_mode_mostly_changes": ["O12–H24", "As5–H24"], "free_energy_at_25_C_kJ_per_mol": {"ωB97M-V": 43.7, "PBE0-D3(BJ)": 25.8, "r²SCAN-D4": 23.3, "LC-ωPBE-D3(BJ)": 24.7, "ωB97M-V in C-PCM": 55.3}, "energy_without_thermal_terms_by_ωB97M-V_kJ_per_mol": -16.6, "centre": "Ga2", "centre's_charge": 0.8, "centre's_neighbours": [{"atoms": "Ga2–As5", "group": "AsH₃, which leaves", "length_ang": 2.432, "bond_order": 0.85, "charge": 0.19}, {"atoms": "Ga2–Cl3", "group": "Cl", "length_ang": 2.244, "bond_order": 0.78, "charge": -0.42, "hydrogen_bonds_accepted": 1, "angle_from_the_leaving_atom": 114}, {"atoms": "Ga2–Cl4", "group": "Cl", "length_ang": 2.221, "bond_order": 0.83, "charge": -0.42, "hydrogen_bonds_accepted": 0, "angle_from_the_leaving_atom": 115}, {"atoms": "Ga2–O10", "group": "O(P)", "length_ang": 1.908, "bond_order": 0.51, "charge": -0.96, "hydrogen_bonds_accepted": 1, "angle_from_the_leaving_atom": 110}], "other_changing_bonds": [{"atoms": "As5–H24", "length_ang": 1.689, "bond_order": 0.63}, {"atoms": "O12–H24", "length_ang": 1.349, "bond_order": 0.3}]}, {"point": "intermediate 2", "what": "an intermediate with the bond whole, and a new group other than water on the metal", "molecules": "AsGaH₅PO₄Cl₂ + 4 H₂O", "free_energy_at_25_C_kJ_per_mol": {"ωB97M-V": 7.0, "PBE0-D3(BJ)": -2.1, "r²SCAN-D4": -0.8, "LC-ωPBE-D3(BJ)": -14.4, "ωB97M-V in C-PCM": 24.4}, "energy_without_thermal_terms_by_ωB97M-V_kJ_per_mol": -52.5, "centre": "Ga2", "centre's_charge": 0.86, "centre's_neighbours": [{"atoms": "Ga2–As5", "group": "AsH₃, which leaves", "length_ang": 2.456, "bond_order": 0.75, "charge": 0.44}, {"atoms": "Ga2–Cl3", "group": "Cl", "length_ang": 2.226, "bond_order": 0.8, "charge": -0.41, "hydrogen_bonds_accepted": 1, "angle_from_the_leaving_atom": 111}, {"atoms": "Ga2–Cl4", "group": "Cl", "length_ang": 2.207, "bond_order": 0.84, "charge": -0.41, "hydrogen_bonds_accepted": 0, "angle_from_the_leaving_atom": 111}, {"atoms": "Ga2–O10", "group": "O(P)", "length_ang": 1.865, "bond_order": 0.56, "charge": -0.96, "hydrogen_bonds_accepted": 0, "angle_from_the_leaving_atom": 111}], "imaginary_modes_counted_as_real_per_cm": ["13i"]}, {"point": "saddle 3", "what": "Between the two ends of its descents, Ga2–As5 breaks.", "unstable_mode_per_cm": "61i", "that_mode_mostly_changes": ["Ga2–As5"], "free_energy_at_25_C_kJ_per_mol": {"ωB97M-V": 7.9, "PBE0-D3(BJ)": 11.6, "r²SCAN-D4": 5.7, "LC-ωPBE-D3(BJ)": -0.5, "ωB97M-V in C-PCM": 8.5}, "energy_without_thermal_terms_by_ωB97M-V_kJ_per_mol": -51.0, "centre": "Ga2", "centre's_charge": 0.97, "centre's_neighbours": [{"atoms": "Ga2–As5", "group": "AsH₃, which leaves", "length_ang": 3.067, "bond_order": 0.28, "charge": 0.22}, {"atoms": "Ga2–O1", "group": "OH₂", "length_ang": 1.985, "bond_order": 0.42, "charge": -0.71, "hydrogen_bonds_accepted": 0, "angle_from_the_leaving_atom": 176}, {"atoms": "Ga2–Cl3", "group": "Cl", "length_ang": 2.202, "bond_order": 0.84, "charge": -0.41, "hydrogen_bonds_accepted": 0, "angle_from_the_leaving_atom": 86}, {"atoms": "Ga2–Cl4", "group": "Cl", "length_ang": 2.206, "bond_order": 0.83, "charge": -0.41, "hydrogen_bonds_accepted": 0, "angle_from_the_leaving_atom": 85}, {"atoms": "Ga2–O8", "group": "O(P)", "length_ang": 1.864, "bond_order": 0.55, "charge": -0.97, "hydrogen_bonds_accepted": 0, "angle_from_the_leaving_atom": 77}]}, {"point": "the products' complex", "molecules": "GaH₄PO₅Cl₂ + AsH₃ + 3 H₂O", "free_energy_at_25_C_kJ_per_mol": {"ωB97M-V": -10.1, "PBE0-D3(BJ)": -8.2, "r²SCAN-D4": -14.6, "LC-ωPBE-D3(BJ)": -19.2, "ωB97M-V in C-PCM": -8.5}, "energy_without_thermal_terms_by_ωB97M-V_kJ_per_mol": -60.2, "centre": "Ga2", "centre's_charge": 1.06, "centre's_neighbours": [{"atoms": "Ga2–As5", "group": "AsH₃, which leaves", "length_ang": 4.12, "bond_order": 0, "charge": 0.12}, {"atoms": "Ga2–O1", "group": "OH₂", "length_ang": 1.926, "bond_order": 0.48, "charge": -0.71, "hydrogen_bonds_accepted": 0}, {"atoms": "Ga2–Cl3", "group": "Cl", "length_ang": 2.183, "bond_order": 0.88, "charge": -0.39, "hydrogen_bonds_accepted": 0}, {"atoms": "Ga2–Cl4", "group": "Cl", "length_ang": 2.187, "bond_order": 0.87, "charge": -0.4, "hydrogen_bonds_accepted": 0}, {"atoms": "Ga2–O8", "group": "O(P)", "length_ang": 1.857, "bond_order": 0.56, "charge": -0.97, "hydrogen_bonds_accepted": 0}]}], "barrier": {"at_25_C_kJ_per_mol": {"ωB97M-V": 58.3, "PBE0-D3(BJ)": 52.9, "r²SCAN-D4": 48.8, "LC-ωPBE-D3(BJ)": 46.0, "ωB97M-V in C-PCM": 76.9}, "range_over_the_methods_kJ_per_mol": 30.9, "that_range_as_percent_of_ωB97M-V's_barrier": 53, "by_ωB97M-V_it_runs": "from intermediate 1 to saddle 2", "its_parts_by_ωB97M-V_kJ_per_mol": {"energy_in_a_vacuum": 85.9, "the_continuum": -25.2, "zero_point_energy": -5.6, "thermal_enthalpy": -2.7, "minus_T_times_entropy": 5.9}, "the_same_rise_by_the_structures'_B3LYP-D4_kJ_per_mol": 47.9}, "rates": [{"celsius": 25, "barrier_by_ωB97M-V_kJ_per_mol": 58.3, "log10_of_the_rate_per_second_with_1_mol_per_L_of_etchant": {"ωB97M-V": 2.6, "PBE0-D3(BJ)": 3.5, "r²SCAN-D4": 4.2, "LC-ωPBE-D3(BJ)": 4.7, "ωB97M-V in C-PCM": -0.7}}, {"celsius": 80, "barrier_by_ωB97M-V_kJ_per_mol": 59.2, "log10_of_the_rate_per_second_with_1_mol_per_L_of_etchant": {"ωB97M-V": 4.1, "PBE0-D3(BJ)": 4.9, "r²SCAN-D4": 5.5, "LC-ωPBE-D3(BJ)": 5.1, "ωB97M-V in C-PCM": 1.4}}, {"celsius": 160, "barrier_by_ωB97M-V_kJ_per_mol": 73.8, "log10_of_the_rate_per_second_with_1_mol_per_L_of_etchant": {"ωB97M-V": 4.1, "PBE0-D3(BJ)": 4.8, "r²SCAN-D4": 5.3, "LC-ωPBE-D3(BJ)": 4.6, "ωB97M-V in C-PCM": 2.7}}], "net_reaction": {"about": "That bond's reaction with the neutral reagent, between separate molecules in the continuum with no explicit water, each at 1 mol/L but for water, which is pure. Against eight measured equilibria, ωB97M-V's net reactions are 28 kJ/mol (109%) too favourable for the four in which HF replaces a borate's OH, and 6 (47%) off on average for the rest.", "smiles": "O=P(O)(O)O + [OH2]->[Ga]([Cl])([Cl])[AsH2] >> O=P(O)(O)[O][Ga](<-[OH2])([Cl])[Cl] + [AsH3]", "free_energy_at_25_C_kJ_per_mol": {"ωB97M-V": -26.1, "PBE0-D3(BJ)": -19.3, "r²SCAN-D4": -28.8, "LC-ωPBE-D3(BJ)": -30.9, "CCSD(T)": -23.7, "ωB97M-V in C-PCM": -32.0}, "energy_without_thermal_terms_by_ωB97M-V_kJ_per_mol": -29.7}, "other_saddles_or_held_points": {"about": "These are the structures' own B3LYP-D4 energies, with no thermal terms, above the reactants' complex. None is on the paths above.", "list": [{"between": ["intermediate 2", "an intermediate with the bond whole, and no new group other than water on the metal"], "is_a_saddle": true, "energy_kJ_per_mol": 38.0, "changing_bonds_ang": ["Ga–O 2.68"]}, {"between": ["the reactants' complex", "an intermediate with the bond whole, and no new group other than water on the metal"], "is_a_saddle": true, "energy_kJ_per_mol": 47.9, "changing_bonds_ang": ["As–H 1.68", "O–H 1.35"]}]}, "starts_in_the_search": 10615, "series": ["GaCl₂(H₂O) bound to an element of group V, in which what changes is the group that leaves", "GaCl₂(H₂O)–AsH₂ with each etchant"], "structures_ang": {"the separate cluster": ["O -0.804 1.261 0.125", "Ga 0.120 -0.333 -0.781", "Cl -1.582 -0.985 -2.074", "Cl 1.599 0.726 -2.089", "As 0.951 -1.825 0.935", "H -1.007 2.040 -0.424", "H -0.329 1.594 0.908", "H -0.405 -1.832 1.637", "H 1.458 -0.647 1.764"], "the reactants' complex": ["O 1.465 0.351 -0.956", "Ga 1.365 2.176 -0.247", "Cl 1.626 1.873 1.986", "Cl 3.333 2.978 -0.964", "As -0.711 3.192 -0.975", "O -2.124 0.116 0.771", "P -2.124 -0.489 -0.657", "O -0.804 -1.012 -1.111", "O -3.167 -1.672 -0.744", "O -2.757 0.617 -1.585", "O 0.585 -2.627 0.674", "O -0.345 -0.684 2.360", "O 2.982 -1.405 0.235", "H 2.118 -0.290 -0.520", "H 0.589 -0.130 -1.020", "H -0.805 4.138 0.211", "H -0.045 4.209 -1.888", "H -1.392 -0.226 1.440", "H 0.055 -1.455 1.888", "H -4.066 -1.470 -0.427", "H -2.295 1.492 -1.537", "H 0.331 -3.561 0.724", "H 0.336 0.017 2.332", "H 0.050 -2.230 -0.051", "H 3.567 -1.888 -0.369", "H 2.234 -2.021 0.427"], "saddle 1": ["O 0.240 1.841 -1.405", "Ga -1.213 0.446 -1.790", "Cl -0.538 -1.044 -3.364", "Cl -2.207 2.028 -3.194", "As -2.883 -0.001 -0.085", "O 0.355 -2.558 0.996", "P 0.706 -1.046 0.878", "O 2.172 -0.949 1.434", "O -0.234 -0.321 1.915", "O 0.569 -0.501 -0.505", "O -0.645 -3.516 -1.173", "O 0.050 2.274 1.481", "O 2.736 1.556 1.882", "H 1.048 1.351 -1.153", "H 0.460 2.477 -2.108", "H -2.495 -1.467 0.058", "H -3.935 -0.304 -1.151", "H -0.044 -2.965 0.143", "H 2.462 0.006 1.637", "H -0.225 0.679 1.817", "H -0.588 -2.807 -1.846", "H -0.112 -4.244 -1.529", "H -0.081 2.412 0.524", "H -0.477 2.954 1.929", "H 1.840 1.959 1.821", "H 3.039 1.736 2.785"], "intermediate 1": ["O -0.951 2.088 1.335", "Ga 1.828 0.053 -0.674", "Cl 2.788 -1.333 -2.196", "Cl 3.033 -0.247 1.221", "As 1.385 2.349 -1.311", "O -1.563 -1.467 -1.949", "P -1.226 -0.886 -0.552", "O -1.734 0.583 -0.539", "O -2.043 -1.772 0.421", "O 0.254 -0.958 -0.207", "O -1.519 -1.571 2.879", "O 0.001 -0.817 -3.861", "O 0.376 0.379 3.004", "H -0.276 2.659 0.929", "H -0.455 1.523 1.979", "H 2.763 2.504 -1.949", "H 0.736 1.918 -2.623", "H -0.948 -1.181 -2.726", "H -1.410 1.194 0.241", "H -1.821 -1.692 1.438", "H -0.793 -0.904 2.983", "H -1.162 -2.403 3.228", "H -0.006 0.146 -3.987", "H 0.901 -1.015 -3.532", "H 0.622 0.703 3.885", "H 1.220 0.148 2.565"], "saddle 2": ["O 1.350 2.862 1.140", "Ga 1.853 -0.832 0.093", "Cl 1.766 -0.902 2.334", "Cl 3.843 -0.042 -0.498", "As 1.194 -2.902 -1.001", "O -0.803 0.192 -2.484", "P -0.762 0.498 -1.026", "O -1.429 1.903 -0.775", "O -1.578 -0.594 -0.232", "O 0.656 0.571 -0.395", "O -1.465 -0.105 2.319", "O -0.602 -2.270 -3.351", "O -1.257 2.604 1.758", "H 1.214 2.091 0.549", "H 2.006 2.564 1.789", "H 2.466 -3.654 -1.270", "H 0.576 -3.748 0.076", "H -1.456 -2.722 -3.246", "H -1.436 2.217 0.184", "H -1.565 -0.462 0.778", "H -1.438 0.879 2.280", "H -0.555 -0.365 2.552", "H -0.750 -1.314 -3.063", "H 0.193 -2.684 -2.343", "H -1.726 3.377 2.108", "H -0.293 2.839 1.722"], "intermediate 2": ["O -2.502 1.593 0.912", "Ga 1.963 -0.371 1.340", "Cl 3.687 -1.173 0.184", "Cl 2.311 -0.661 3.500", "As 1.575 1.994 0.801", "O -0.179 -2.317 -1.335", "P -0.619 -1.346 -0.181", "O -0.892 0.051 -0.659", "O -1.886 -2.085 0.370", "O 0.453 -1.391 0.939", "O 0.510 0.987 -2.807", "O 1.849 -1.379 -2.640", "O -3.212 -0.728 2.117", "H -1.864 1.118 0.323", "H -1.958 2.198 1.440", "H 0.333 2.550 1.415", "H 2.672 2.885 1.290", "H 2.551 -1.263 -1.975", "H -0.061 0.711 -2.048", "H -2.407 -1.579 1.091", "H 1.481 -0.470 -2.789", "H -0.077 0.995 -3.578", "H 0.637 -1.998 -1.862", "H 1.460 2.285 -0.658", "H -2.829 -0.796 3.006", "H -2.997 0.190 1.804"], "saddle 3": ["O 2.452 -0.334 -0.606", "Ga 1.255 -0.505 0.969", "Cl 2.624 0.388 2.445", "Cl 0.988 -2.690 0.833", "As -0.766 -0.684 3.269", "O -1.034 -0.325 -1.769", "P -0.789 1.005 -0.943", "O -0.117 0.620 0.397", "O -2.236 1.501 -0.603", "O -0.059 2.049 -1.718", "O 2.604 2.150 -1.364", "O 1.200 -1.456 -2.710", "O -3.727 0.023 0.934", "H 2.600 0.633 -0.878", "H 2.083 -0.786 -1.412", "H -1.991 -1.562 3.073", "H -0.492 -1.137 4.693", "H -0.214 -0.755 -2.146", "H 1.473 -1.165 -3.595", "H -2.793 0.903 -0.003", "H 2.822 2.754 -0.637", "H 1.622 2.232 -1.493", "H 1.191 -2.427 -2.744", "H -3.300 -0.134 1.792", "H -1.541 0.565 3.656", "H -3.856 -0.864 0.559"], "the products' complex": ["O 2.575 -0.481 -0.604", "Ga 1.326 -0.749 0.838", "Cl 2.313 -0.088 2.670", "Cl 0.728 -2.852 0.784", "As -1.907 -0.664 3.391", "O -0.892 -0.034 -1.910", "P -0.659 1.070 -0.796", "O -0.119 0.359 0.472", "O -2.107 1.563 -0.462", "O 0.180 2.209 -1.265", "O 2.834 2.037 -0.917", "O 1.320 -1.269 -2.808", "O -3.697 -0.252 0.481", "H 2.775 0.520 -0.752", "H 2.208 -0.816 -1.474", "H -2.364 -0.886 4.827", "H -0.695 -1.572 3.520", "H -0.076 -0.487 -2.262", "H 1.656 -0.949 -3.661", "H -2.748 0.861 -0.099", "H 1.868 2.205 -1.085", "H 3.295 2.301 -1.728", "H 1.224 -2.231 -2.908", "H -4.589 0.082 0.671", "H -1.129 0.601 3.720", "H -3.318 -0.478 1.357"]}, "run_times": ["search by a learned potential (OrbMol-v2) plus a model of solvation (26 atoms): 840 s on 32 vCPUs (AMD EPYC).", "convergence of saddles, with the descents to their ends, by B3LYP-D4 in C-PCM water, in PySCF, 7 runs (26 atoms): 709 to 1,408 s each on 16 vCPUs (AMD EPYC, Intel Xeon).", "relaxation of the lowest candidates by B3LYP-D4 in C-PCM water, in PySCF, 4 runs (26 atoms): 586 to 905 s each on 16 vCPUs (AMD EPYC).", "search by a learned potential (OrbMol-v2) plus a model of solvation, 5 runs (13 to 26 atoms): 119 to 1,682 s each on 16 vCPUs (AMD EPYC, Intel Xeon).", "vibrations by B3LYP-D4 in C-PCM water, in PySCF, 8 runs (26 atoms): 654 to 1,004 s each on 32 vCPUs (AMD EPYC, Intel Xeon).", "def2-TZVPD single points in PySCF, in four functionals in SMD water, and in ωB97M-V also in C-PCM and a vacuum, 10 runs (26 atoms): 626 to 984 s each on 8 vCPUs (AMD EPYC).", "search by a learned potential (OrbMol-v2) plus a model of solvation, 3 runs (4 to 9 atoms): 15 to 216 s each on 4 vCPUs (AMD EPYC).", "relaxation of the lowest candidates by B3LYP-D4 in C-PCM water, in PySCF, 5 runs (4 to 17 atoms): 17 to 276 s each on 4 vCPUs (AMD EPYC, Intel Xeon).", "vibrations by B3LYP-D4 in C-PCM water, in PySCF, 3 runs (4 to 9 atoms): 12 to 250 s each on 4 vCPUs (AMD EPYC).", "vibrations by B3LYP-D4 in C-PCM water, in PySCF, 3 runs (13 to 17 atoms): 212 to 265 s each on 16 vCPUs (AMD EPYC).", "def2-TZVPD single points in PySCF, in four functionals in SMD water, and in ωB97M-V also in C-PCM and a vacuum, 6 runs (4 to 17 atoms): 29 to 440 s each on 4 vCPUs (AMD EPYC, Intel Xeon).", "relaxation of the lowest candidates by B3LYP-D4 in C-PCM water, in PySCF (13 atoms): 165 s on 8 vCPUs (AMD EPYC)."]}